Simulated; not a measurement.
{"formula": "HgCdS2", "space_group": "Pna2_1", "property": "point defect", "of": {"defect": "Cd vacancy"}, "method": {"name": "r²SCAN+rVV10 supercell at one k-point, searched from several starting structures in PBEsol, corrected for its size, and set against HSE06's band edges", "program": "VASP 6.6.1, with our DFT code for the band edges and the permittivity, and pydefect 0.10.1 for the correction"}, "notes": ["Charges from +4 to −2 were calculated, in a supercell of 48 atoms whose images lie 9.9 Å apart. There, at one mean-value k-point, away from Γ, VASP relaxed 38 defect structures with PBEsol, and then, with r²SCAN+rVV10, the best at each charge that the defect held. A relaxation stops, often at its first step in the second functional, once it is predicted to gain under 4 meV more in the first or 8 meV in the second, and that gain is counted. One that runs out of steps may have up to 50 meV left. The size correction (after Kumagai and Oba) uses a static permittivity of 12.5 to 13.8 by axis.", "The remaining notes are on the crystal's structure and ground state.", "Without spin–orbit coupling, a narrow gap in r²SCAN+rVV10 of a compound of Sb, Te, Hg or Tl can be too wide as well as too narrow."], "caution": "Some of these results are doubtful; see the notes after them.", "values": {"host_band_gap_eV": 1.32, "stable_charges": [4, 2, 0, -2], "transition_levels": [{"charges": "+4/+2", "above_valence_band_eV": 0.05, "below_conduction_band_eV": 1.27}, {"charges": "+2/0", "above_valence_band_eV": 0.54, "below_conduction_band_eV": 0.78}, {"charges": "0/-2", "above_valence_band_eV": 0.8, "below_conduction_band_eV": 0.52}], "formation_energy_with_fermi_level_at_valence_band_top_eV": {"+4": 0.49, "+3": 0.65, "+2": 0.59, "+1": 1.3, "0": 1.67, "-1": 2.69, "-2": 3.28}, "formation_energy_with_fermi_level_in_mid_gap_eV": 1.67, "growth_for_these_energies": {"favours_the_defect": "most", "chemical_potentials_from_elements_at_0_K_eV": {"Cd": -1.57}, "in_equilibrium_with": ["the phases into which the crystal would decompose, in its place", "elemental S", "solid CdS from the Materials Project"]}, "opposite_growth": {"chemical_potentials_from_elements_at_0_K_eV": {"Cd": -1.09}, "in_equilibrium_with": ["the phases into which the crystal would decompose, in its place", "elemental Hg", "solid CdS from the Materials Project", "solid HgS from the Materials Project"], "adds_to_formation_energy_eV": 0.48}, "capture_of_a_carrier": {"charge_before": 1, "captures": "hole", "zero_phonon_line_eV": 0.7, "relaxation_energy_eV": 1.06, "mean_phonon_energy_meV": null, "huang_rhys_factor": null, "classical_barrier_to_nonradiative_capture_eV": null, "emission_peak_if_radiative_eV": null, "emission_width_at_300_K_eV": null}}, "structure": {"cell": {"a": 7.2, "b": 8.304, "c": 6.777}, "sites": [["Hg", "4a", 0.0834, 0.1245, 0], ["Cd", "4a", 0.0838, 0.6245, 0.0002], ["S", "4a", 0.0821, 0.6237, 0.6261], ["S", "4a", 0.0844, 0.1269, 0.6224]], "relaxed_in": "r²SCAN+rVV10", "starting_structure": "a calculated one from the Alexandria database"}, "ground_state": {"method": "r²SCAN+rVV10", "program": "our DFT code", "energy_above_hull_meV_per_atom": 25, "magnetic_order": "none"}, "notes_on_the_results": {"notes": ["Aligned by the mean electrostatic potential, HSE06's valence-band top lies 0.35 eV below r²SCAN+rVV10's, and its conduction-band bottom 0.29 eV above r²SCAN+rVV10's, whose gap is 0.69 eV with the supercell's settings. These values leave out spin–orbit coupling, which narrows the ground state's gap by 0.03 eV. Unless it is said below, a deep level stays put while those edges move, so its depth changes by that edge's shift.", "The level (+4/+2) takes more than one electron at once (negative U), and there the charge +3 lies 0.11 eV higher. The level (+2/0) takes more than one electron at once (negative U), and there the charge +1 lies 0.16 eV higher. The level (0/−2) takes more than one electron at once (negative U), and there the charge −1 lies 0.21 eV higher.", "At a charge of −2, its 4 nearest S (at first 2.53 Å away) move about 0.25 Å inwards. At a charge of 0, one S atom nearby moves 1.1 Å towards the site, and then has 1 S at 2.09 Å, while one other S atom moves 1.0 Å towards the site. At a charge of +2, one S atom nearby moves 2.3 Å, into the empty site, and then has 2 S at 2.08 Å. At a charge of +4, one S atom nearby moves 2.2 Å, into the empty site, and then has 2 S at 1.98 to 2.10 Å, while one other S atom moves 2.1 Å towards the site, and 4 atoms have between them formed 3 S–S bonds of 1.98 to 2.11 Å.", "These energies put the crystal 25 meV per atom above its competing phases of other formulas, which is within the functional's error, so it is taken as level with them, which narrows the chemical potentials' range or fixes them.", "At a charge of +1 the defect can capture a hole from the valence-band top, which frees 0.70 eV. The atoms then rearrange, by 21.2 amu^½ Å in mass-weighted distance, and give 1.06 eV to phonons, which is more than that, so it gives off no light. Of that relaxation, 0.03 eV is the correction for the cell's size, mostly for the ions' polarisation beyond it. The motion and its forces are only those within the cell. An atom moves by 1.5 Å or more, so that distance is too long if a like site lies nearer. By the forces that set off that motion, the phonons' mean energy is 4 meV, and so the Huang–Rhys factor is 282. The two states' parabolas cross 0.03 eV up, which is the classical barrier to capture without light. Any error in HSE06's gap passes into these energies. This capture is at the level (+2/+1), 0.70 eV above the valence-band top and 0.62 eV below the conduction-band bottom. That isn't among the levels above, since the state at a charge of +1 misses being stable by 0.16 eV where it comes nearest. In that state, with one unpaired electron and 78% of the atoms' spin on two S, one S atom nearby moves 1.2 Å, and then has 1 S at 1.99 Å, while one other S atom moves 1.1 Å. One pair of parabolas doesn't describe so long a move, so the phonons' energy, the Huang–Rhys factor and the barrier can't be trusted. In our tests in GaN, this method's emission peaks were 0.15 to 0.9 eV too low.", "At a charge of 0 or above, the vacancy's holes can bond the anions around it in many ways. So further starting structures brought those anions together, or moved one towards the empty site. The most promising new structures, if any, were also relaxed in r²SCAN+rVV10, and count where it finds them clearly lower. A still lower one isn't ruled out. That near the valence-band top, and at so high a charge, (+4/+2) may not lie in the gap at all, given the error of the correction for the cell's size.", "The level (+4/+2) lies inside r²SCAN's own valence band, and would leave the gap if it moved with that edge to HSE06's. Only the nearest neighbours are listed, so longer bonds may be left out."], "on_the_method": {"known_error": "This sort of defect wasn't checked systematically, but donors' levels deeper than 0.1 eV were 0.4 eV from measured ones on average, and anion vacancies' 0.6 eV; formation energies were 0.5 eV off for Schottky and Frenkel pairs, nearly all in halides, and a like calculation of neutral oxygen vacancies was 0.8 eV off."}}, "run_times": {"this_property": ["Our DFT code, r²SCAN single point, 2 runs (16 atoms): 27 s (36 k-points) and 38 s (96 k-points) on 4 vCPUs (AMD EPYC).", "Our DFT code, r²SCAN single point with band energies (16 atoms, 72 k-points, bands at 93 k-points): 34 s on 16 vCPUs (AMD EPYC).", "Our DFT code, r²SCAN single point with band energies (16 atoms, 72 k-points, bands at 4 k-points): 43 s on 4 vCPUs (AMD EPYC).", "Our DFT code, HSE06 single point (16 atoms, 54 k-points): 2.0 min on 32 vCPUs (AMD EPYC).", "Our DFT code, r²SCAN single point with band energies (16 atoms, 54 k-points, bands at 4 k-points): 18 s on 4 vCPUs (AMD EPYC).", "Our DFT code, r²SCAN DFPT Γ-point phonons, permittivity and Born charges with their ground state (16 atoms, 96 k-points, further k-points of its own for the field's response): 5.4 min on 16 vCPUs (AMD EPYC).", "pydefect, finite-size charge corrections, 42 runs: 2 to 4 s each on 4 vCPUs, summing to 95 s.", "Its runs, timed or not, include those on the perfect crystal, and any on an element, but not those behind its hull of competing phases."]}}